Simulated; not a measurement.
{"formula": "Rb3Ca2MgCl9", "space_group": "P-3m1", "property": "spin–orbit splittings at the band edges", "method": {"name": "r²SCAN with spin–orbit coupling", "program": "dft", "known_error": "In our tests on 11 semiconductors with no atom heavier than tellurium, r²SCAN's split-off energies were typically 5% under the measured ones (in Carrier and Wei, arXiv:cond-mat/0403409), while its gaps are usually too narrow, and its spin splittings have had only one test against measurement (Sakano et al., arXiv:1205.3005)."}, "notes": ["The bands, and so the gap, were made self-consistent with spin–orbit coupling, with no atom moved.", "The crystal has an inversion, which with time reversal keeps every level twofold, so no band's spins are split.", "The remaining notes are on the crystal's structure and ground state.", "The gap of a halide in r²SCAN+rVV10 is typically 25 to 35% too narrow, by our tests."], "values": {"r²SCAN_gap_without_the_coupling_eV": 5.93, "r²SCAN_gap_with_the_coupling_eV": 5.9, "valence_top_at": "A", "conduction_bottom_at": "Γ", "valence_split_off_energy_eV": 0.065, "valence_spin_splitting_meV": 0, "valence_spin_splitting_coefficient_α_eV_Å": 0, "conduction_spin_splitting_meV": 0, "conduction_spin_splitting_coefficient_α_eV_Å": 0}, "structure": {"cell": {"a": 7.355, "c": 9.021}, "sites": [["Rb", "1a", 0, 0, 0], ["Rb", "2d", "1/3", "2/3", 0.3328], ["Ca", "2d", "1/3", "2/3", 0.8228], ["Mg", "1b", 0, 0, 0.5], ["Cl", "3e", 0.5, 0, 0], ["Cl", "6i", 0.1595, 0.8405, 0.6579]], "relaxed_in": "r²SCAN+rVV10", "starting_structure": "a calculated one from the Alexandria database"}, "ground_state": {"method": "r²SCAN+rVV10", "program": "dft", "energy_above_hull_meV_per_atom": 12, "magnetic_order": "none"}, "notes_on_the_results": {"notes": ["Without the coupling, the valence edge at A has three levels within 1.0 meV. With it, the second pair of levels there lies under 1 meV lower than the first, and the third 65 meV lower. That fits one threefold level which the crystal field has split, with a split-off energy of 65 meV, though the levels' orbitals weren't examined.", "Without the coupling, the conduction edge isn't a threefold level that lies clear of the other bands, so it gets no split-off energy."]}, "run_times": {"this_property": ["r²SCAN single point, 2 runs (15 atoms): 7 s (18 k-points) and 21 s (100 k-points) on 4 vCPUs (Intel Xeon).", "r²SCAN single point with band energies, 2 runs (15 atoms, 18 k-points): 6 s (bands at 6 k-points) and 18 s (bands at 24 k-points) on 4 vCPUs.", "r²SCAN+SOC single point with band energies (15 atoms, 18 k-points, with a search for the band edges over many further k-points): 11 s on 16 vCPUs (Intel Xeon).", "Together these used 6.4 vCPU-minutes."]}}